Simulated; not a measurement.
{"formula": "Pd3Au8", "space_group": "C2/m", "property": "plasma frequency and Fermi velocity", "method": {"name": "r²SCAN", "program": "The DFT code and BoltzTraP2 26.3.1", "known_error": "In our tests on 28 metals, its plasma frequencies missed the measured ones by 13% in the median and were mostly too high, most of all in the magnets Fe and FeSn, at 1.7 and 2.6 times the measured."}, "notes": ["BoltzTraP2 interpolated the bands from 6620 irreducible k-points. The sums over the Fermi surface are at 300 K, without spin–orbit coupling. The plasma frequency is Drude's, unscreened. All electrons are taken to have one mean free path λ, which isn't calculated. Correlations that make electrons heavier are left out."], "structure": {"cell": {"a": 9.023, "b": 4.088, "c": 10.351, "beta": 105.21}, "sites": [["Pd", "2a", 0, 0, 0], ["Pd", "4i", 0.0924, 0, 0.6355], ["Au", "4i", 0.1801, 0, 0.2733], ["Au", "4i", 0.2734, 0, 0.9089], ["Au", "4i", 0.3654, 0, 0.5447], ["Au", "4i", 0.4532, 0, 0.1826]], "relaxed_in": "r²SCAN", "starting_structure": "a calculated one from the Alexandria database"}, "values": {"plasma_frequency_eV": 6.21, "rms_fermi_velocity_1e5_m_per_s": 9.79, "resistivity_times_mean_free_path_1e-16_ohm_m2": 13.0, "lowest_plasma_frequency_eV": 5.75, "highest_plasma_frequency_eV": 7.0, "resistivity_times_mean_free_path_along_best_axis_1e-16_ohm_m2": 10.5, "resistivity_times_mean_free_path_along_worst_axis_1e-16_ohm_m2": 14.9}, "ground_state": {"method": "r²SCAN", "program": "dft", "energy_above_hull_meV_per_atom": 0, "magnetic_order": "none"}, "notes_on_the_results": {"notes": ["The plasma frequency is 7.00 eV normal to the bc plane, 5.80 along b and 5.75 along c, with a root mean square of 6.21. On their own k-mesh, these sums have 0.26 states per eV and atom at the Fermi level.", "The resistivity times λ is 10.5 × 10⁻¹⁶ Ω m² at 5° from the normal to the bc plane, 14.6 at 5° from c and 14.9 along b, with a harmonic mean of 13.0."]}, "run_times": {"this_property": ["r²SCAN single point with band energies, 18 runs (11 atoms, 288 k-points): from 16 s (bands at 128 k-points) to 44 s (bands at 828 k-points) on 16 vCPUs (AMD EPYC), summing to 9.4 min.", "BoltzTraP2, band interpolation and Boltzmann transport, 4 runs (11 atoms, 5 bands): from 10 s (827 irreducible k-points) to 34 s (2,350 irreducible k-points) on 4 vCPUs (AMD EPYC), summing to 67 s.", "BoltzTraP2, band interpolation and Boltzmann transport (11 atoms, 5 bands, 6,620 irreducible k-points): 1.8 min on 32 vCPUs (Intel Xeon).", "Together these used 3.5 vCPU-hours."]}}